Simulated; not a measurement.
{"formula": "NbNi4", "space_group": "Imma", "property": "magnetic ground state among collinear orders", "method": {"name": "r²SCAN", "program": "dft", "known_error": "On metals of V to Ni other than oxides and halides in our tests, it told rightly whether a magnet has a net moment or is an antiferromagnet in 82 of 96, made strong magnets' net moments 14% too large on average, and gave moments to 13 of 22 that have no magnetic order. Its competing phases and elements may have used any of our builds. Put on one zero, their energies agreed within 0.13 meV per atom in nine of ten, but about one magnetic run in fifty ended in another state."}, "values": {"magnetic_order": "none", "kind_of_order_is_decided_in_this_method": true, "net_moment_μB_per_formula_unit": 0.0}, "structure": {"cell": {"a": 3.792, "b": 5.061, "c": 12.279}, "sites": [["Nb", "4e", 0, 0.25, 0.3877], ["Ni", "4a", 0, 0, 0], ["Ni", "4e", 0, 0.25, 0.603], ["Ni", "8h", 0, 0.0171, 0.8055]], "relaxed_in": "r²SCAN", "starting_structure": "a calculated one from the Alexandria database"}, "ground_state": {"method": "r²SCAN", "program": "dft", "energy_above_hull_meV_per_atom": 58}, "notes_on_the_results": {"notes": ["No lower state came from starting with parallel or opposed spins."]}}